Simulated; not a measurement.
{"formula": "HgCdTe2", "space_group": "Pbcn", "property": "refractive index and optical absorption", "method": {"name": "r²SCAN+rVV10 by independent particles, moved to HSE06's gap, without excitons, local fields, phonons or spin–orbit coupling", "program": "dft", "known_error": "In our tests on 54 crystals with direct gaps over 1.2 eV, it missed the refractive index measured below the gap by 3% on average, while Abbe numbers were about a quarter too high, and absorption near the edge was often only half the measured."}, "notes": ["Local fields would lower the index and the absorption most for light polarised perpendicular to its layers. In our tests on four layered semiconductors, that index less the one within the layers was 0.2 to 0.6 too high, so a large birefringence may be half the real one, and a small one many times too small or of the wrong sign. If p, d or f levels of Hg and Te form a band edge, spin–orbit coupling mixes them, which can brighten a weak or forbidden transition, though not one that parity forbids, and can shrink the spread between polarisations.", "The onsets share the error of HSE06's gap. In our tests on 150 semiconductors to which it gave 1 to 4 eV, HSE06 missed the measured gap by 0.3 eV on average, and was up to about 1 eV too narrow in ionic ones.", "The remaining notes are on the crystal's structure and ground state.", "Without spin–orbit coupling, a narrow gap in r²SCAN+rVV10 of a compound of Sb, Te, Hg or Tl can be too wide as well as too narrow.", "With spin–orbit coupling a gap in r²SCAN+rVV10 is usually too narrow, so it needn't be nearer the real one than the gap without."], "caution": "Some of these results are doubtful; see the notes after them.", "structure": {"cell": {"a": 6.35, "b": 12.985, "c": 6.426}, "sites": [["Hg", "4c", 0, 0.0954, 0.25], ["Cd", "4c", 0, 0.7462, 0.25], ["Te", "8d", 0.2117, 0.3828, 0.0476]], "relaxed_in": "r²SCAN+rVV10", "starting_structure": "a calculated one from the Alexandria database"}, "values": {"refractive_index_at_long_wavelengths": 2.96, "electronic_permittivity": 8.79, "refractive_index_at_589_nm": 3.49, "refractive_index_at_589_nm_by_polarisation": {"along a": 3.67, "along b": 3.09, "along c": 3.68}, "birefringence_at_long_wavelengths": 0.361, "birefringence_at_589_nm": 0.591, "abbe_number": null, "onset_of_direct_absorption_at_1_per_μm_eV": 2.13, "onset_above_band_gap_eV": 0.62, "onset_of_direct_absorption_at_10_per_μm_eV": 2.56, "direct_absorption_at_589_nm_per_μm": 0.94, "efficiency_of_an_ideal_solar_cell_0.5_μm_thick_by_direct_absorption_percent": 16.5}, "ground_state": {"method": "r²SCAN+rVV10", "program": "dft", "energy_above_hull_meV_per_atom": 29, "magnetic_order": "none"}, "notes_on_the_results": {"notes": ["Every transition is moved up by 0.46 eV, which makes the least direct gap 1.50 eV, as in HSE06. That is also its band gap.", "The transition across r²SCAN+rVV10's least direct gap, at Γ, is forbidden or nearly so: its Kane energy 2|p|²/m is under 0.01 eV. The first transition at that point whose mean Kane energy is 1 eV or more lies 0.75 eV higher.", "Direct absorption that is under 1 per μm, but can still matter in a thick piece, begins at the least direct gap of 1.50 eV.", "Some polarisation reaches 1 per μm at 1.85 eV, and at 2.18 eV all of them do, a spread of 0.33 eV. By axis, it is first reached at 2.12 eV along a, 1.85 eV along b and 2.18 eV along c.", "Up to 9 eV, the mean ε₂, smoothed, has peaks of 16 at 3.4 eV, 17 at 4.2 eV and 6.1 at 6.7 eV.", "Light of 589 nm lies above the direct gap, so the index there is the real part of a complex one, which we haven't tested and which can change fast with the wavelength. The mean index rises by 0.5772 from 656 to 486 nm, for an Abbe number of 4.3, which doesn't count, since the crystal absorbs at or near those wavelengths.", "Sunlight (AM1.5G) offers 28.8 mA/cm² above the band gap of 1.50 eV, of which a film 500 nm thick on a mirror, with no reflection at its front, absorbs 15.0. With only the radiative loss of a perfect absorber with that gap, a film's efficiency would be 16.5%.", "Spin–orbit coupling, which is left out, narrows the least direct gap by 0.26 eV, and may move the onsets by as much. The absorption at 589 nm could then be much stronger.", "The remaining notes are on the crystal's structure and ground state.", "The crystal's relaxation began in space group P2_1/c with 16 atoms in the primitive cell, and ended within 0.03 Å of the higher symmetry of space group Pbcn.", "Another structure of this formula, one from the Materials Project in space group R3m, lies 25 meV per atom below the crystal.", "The ground state's band edges weren't searched for again with spin–orbit coupling, so its gap with that may be too wide."]}, "run_times": {"this_property": ["HSE06 single point with band energies (16 atoms, 36 k-points, bands at 7 k-points): 67 s on 32 vCPUs (AMD EPYC).", "r²SCAN+rVV10 single point with independent-particle optics, 2 runs (16 atoms, 36 k-points): 67 s (1 k-point for the optics, 27 empty bands) and 22 min (91 empty bands) on 4 vCPUs (AMD EPYC).", "Together these used 2.1 vCPU-hours."]}}